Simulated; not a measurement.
{"title": "The resistivity that dilute C adds to Al2Sc", "method": "Plane-wave PAW DFT in our DFT code, at 570 eV with a Fermi–Dirac smearing of 0.1 eV. In a small cell of 96 sites, r²SCAN relaxed each defect from one or more shaken starts with no symmetry, and the lowest end was searched for lower electronic and magnetic states in each functional but LAK, which is run without spin, and only where r²SCAN finds no moment. A moment that gains under 0.01 eV is dropped. That form, and up to two within 0.2 eV of it, were then relaxed with their symmetry held in a large cell of 192 sites at the crystal's own lattice, which chose between them. The resistivity is that of a lone defect in the infinite metal, to all orders in the large cell's self-consistent potential (on 3×3×3 k-points), and is averaged over its equivalent sites and orientations. One at.% is one defect for each 100 of the crystal's atoms. At the Sc site, a separate search in that small cell began with the guest in holes beside the empty site, or in the place of an unlike neighbour that had moved onto it. A few of its lowest new ends were further starts, and were ranked in the large cell too. One is taken if it's lower by about 0.02 eV or more. At the Sc site, a lower form of another sort, with the guest well off that site or a host atom off its own, is given separately, as a pair. Its gain is from the final runs, while the energies of the next lowest ends are the relaxations', so the two can differ. PBEsol, RPBE and LAK take the same structure, scaled to their own volume of the crystal. It's the cold, dilute limit, with no phonons, clusters or Kondo effect, and with no spin–orbit coupling unless that is named.", "our tests": "In our r²SCAN tests on about ten symmetric defects in six good metals, a denser mesh or a smearing of 0.04 eV changed the resistivity by at most 2%, and a cell of half the size by at most 4% (or 5% for one very weak scatterer). On 28 impurities' places, about twice as many fresh starts of the same kinds found nothing lower by more than about 0.01 eV, but other kinds of start often did. The functionals' spread is no bound on the error. Every guest between the sites also had a separate search, which began with it in a host atom's place. That found a lower form for about one in twelve, all in compounds, and their records give that form or tell of it. About half of all the guests between the sites also had a wider search in VASP, which led to a form lower than ours for about 4% of them, so some of the rest probably have one too. Where H, B, C, N, O, F, P, S, Cl or Ar stands for a host atom, it was also searched from farther off that site. That found a lower form or pair at about one site in five, as their records say. Other guests had that search only in a few roomy hosts. About 600 of the searched sites also had a wider search in VASP, which led to a still lower form or pair at about 4% of them, so some of the rest probably have one too.", "lab check": "This method passed its lab check on elemental metals. The main method differed from the measured residual resistivities of 67 solutes and vacancies, in 12 elemental metals, by 30% on average, where our limit for passing is 35%. The 6 vacancies were off by a factor of 1.6 on average (5 too high), and the 12 solutes in cobalt by a factor of 1.6 on average (11 too low). The worst was a magnetic solute, too low by a factor of 4.9 in r²SCAN, but within a quarter in three other functionals. The main method differed from 6 less certain values, among them Ru's only two, by a factor of 2.3 on average. We found no measurement for Rh, Ir or a compound.", "host": {"formula": "Al2Sc", "structure": "C15", "space group": "Fd-3m (227)", "a, b and c in r²SCAN, Å": [7.557, 7.557, 7.557]}, "defects": [{"defect": "C between the sites", "the added resistivity in the dilute limit, in µΩ·cm per at.%, as a mean over directions": {"r²SCAN": 21.7, "PBEsol": 22.1, "RPBE": 21.8, "LAK": 21.4}, "the methods' range, as % of their mean": 3, "that resistivity from the small cell, in r²SCAN": {"relaxed": 21.6}, "the relaxed defect, in r²SCAN": {"nearest atoms' distances from it, Å (and those of their sites in the perfect crystal)": ["2 Al at 1.97 (1.72)", "1 Sc at 2.05 (1.74)", "2 Sc at 2.37 (2.68)"], "largest move of a host atom, Å": 0.31, "swelling of the crystal at a fixed number of sites, Å³, from the stress": 10.1}, "search": {"starts": 7, "of which ended in this form": 2, "next lowest ends, in r²SCAN": [{"eV higher, in the large cell": 0.04, "nearest atoms": {"Al": 4, "Sc": 1}, "shortest distance, Å": 1.9}]}}, {"defect": "C beside a vacancy on the Sc site", "the added resistivity in the dilute limit, in µΩ·cm per at.%, as a mean over directions": {"r²SCAN": 56.4, "PBEsol": 58.5, "RPBE": 57.2, "LAK": 55.2}, "the methods' range, as % of their mean": 6, "that resistivity from the small cell, in r²SCAN": {"relaxed": 50.2, "with the host's atoms left on their sites": 32.5}, "the relaxed defect, in r²SCAN": {"nearest atoms' distances from it, Å (and those of their sites in the perfect crystal)": ["3 Al at 2.06 (1.89)", "3 Sc at 2.37 (3.13)"], "largest move of a host atom, Å": 0.85, "distance from the site's middle, Å": 1.64, "swelling of the crystal at a fixed number of sites, Å³, from the stress": 6.5}, "search": {"starts": 6, "of which ended in this form": 3, "next lowest ends, in r²SCAN": [{"eV higher, in the large cell": 0.13, "nearest atoms": {"Al": 4}, "shortest distance, Å": 1.95}, {"eV higher, in the small cell": 0.3, "nearest atoms": {"Al": 2, "Sc": 2}, "shortest distance, Å": 2.01}]}, "doubts": ["Some of these results are doubtful; see the notes after them."], "notes_on_the_results": {"doubts": ["A host atom has moved 0.85 Å from its site, so the name says only how the defect began, and the method is less reliable for it.", "In r²SCAN it's only metastable, since the same atoms are 0.06 eV lower as a pair: C in a hole 3.8 Å from a vacancy on the Sc site."]}}, {"defect": "C bound to a vacancy on the Al site", "the added resistivity in the dilute limit, in µΩ·cm per at.%, as a mean over directions": {"r²SCAN": 23.7, "PBEsol": 23.2, "RPBE": 23.7, "LAK": 24.0}, "the methods' range, as % of their mean": 3, "that resistivity from the small cell, in r²SCAN": {"relaxed": 23.5, "with the host's atoms left on their sites": 24.1}, "the relaxed defect, in r²SCAN": {"nearest atoms' distances from it, Å (and those of their sites in the perfect crystal)": ["2 Al at 2.10 (2.32)", "2 Sc at 2.18 (2.16)"], "largest move of a host atom, Å": 0.22, "distance from the site's middle, Å": 1.27, "swelling of the crystal at a fixed number of sites, Å³, from the stress": -5.7}, "search": {"starts": 6, "of which ended in this form": 4, "next lowest ends, in r²SCAN": [{"eV higher, in the small cell": 1.48, "nearest atoms": {"Sc": 2, "Al": 3}, "shortest distance, Å": 2.16}]}}], "lower pairs": [{"defect": "C in a hole 3.8 Å from a vacancy on the Sc site", "the added resistivity in the dilute limit, in µΩ·cm per at.%, as a mean over directions": {"r²SCAN": 39.2, "PBEsol": 40.3, "RPBE": 39.6, "LAK": 38.8}, "the methods' range, as % of their mean": 4, "its energy less that of C beside a vacancy on the Sc site, which has the same atoms, eV": {"r²SCAN": -0.06, "PBEsol": -0.07, "RPBE": -0.01}, "that resistivity from the small cell, in r²SCAN": {"relaxed": 38.9}, "the relaxed defect, in r²SCAN": {"nearest atoms' distances from it, Å (and those of their sites in the perfect crystal)": ["1 Al at 1.90 (1.37)", "1 Sc at 2.06 (1.78)", "1 Al at 2.23 (2.33)", "1 Al at 2.23 (2.43)"], "largest move of a host atom, Å": 0.53, "distance from the site's middle, Å": 3.82, "swelling of the crystal at a fixed number of sites, Å³, from the stress": 5.1}, "search": {"starts": 7, "of which ended in this form": 1, "next lowest ends, in r²SCAN": [{"eV higher, in the large cell": 0.1, "nearest atoms": {"Al": 3, "Sc": 3}, "shortest distance, Å": 2.06}]}}], "where it sits": {"about": "Each place's energy over the lowest one's, in eV, with any host atom that it replaces returned to the crystal. Vibrations are left out, and this doesn't say how much dissolves. The energies depend on the host's chemical potentials, and are given at the two outer bounds, where one of its own point defects costs nothing. A compound that forms a second phase first can stop an eV or more short of either. A functional is left out if those defects lack it, or if in it they would form by themselves. A place that is lowest at both bounds is lowest at any composition, and otherwise these don't settle it.", "at the bound that is rich in Al": {"between the sites": {"r²SCAN": 0.0, "PBEsol": 0.0, "RPBE": 0.0}, "beside a vacancy on the Sc site": {"r²SCAN": 0.96, "PBEsol": 1.17, "RPBE": 0.92}, "bound to a vacancy on the Al site": {"r²SCAN": 1.63, "PBEsol": 1.49, "RPBE": 1.49}, "in a hole 3.8 Å from a vacancy on the Sc site": {"r²SCAN": 0.9, "PBEsol": 1.1, "RPBE": 0.92}}, "at the bound that is rich in Sc": {"between the sites": {"r²SCAN": 0.0, "PBEsol": 0.0, "RPBE": 0.0}, "beside a vacancy on the Sc site": {"r²SCAN": 3.09, "PBEsol": 3.07, "RPBE": 2.77}, "bound to a vacancy on the Al site": {"r²SCAN": 0.57, "PBEsol": 0.53, "RPBE": 0.57}, "in a hole 3.8 Å from a vacancy on the Sc site": {"r²SCAN": 3.02, "PBEsol": 3.01, "RPBE": 2.77}}, "halfway between those": {"between the sites": {"r²SCAN": 0.0, "PBEsol": 0.0, "RPBE": 0.0}, "beside a vacancy on the Sc site": {"r²SCAN": 2.02, "PBEsol": 2.12, "RPBE": 1.85}, "bound to a vacancy on the Al site": {"r²SCAN": 1.1, "PBEsol": 1.01, "RPBE": 1.03}, "in a hole 3.8 Å from a vacancy on the Sc site": {"r²SCAN": 1.96, "PBEsol": 2.05, "RPBE": 1.84}}}, "series": ["The resistivity of C between the sites in conductors for wiring", "The resistivity of foreign atoms between the sites of Al2Sc", "The resistivity of C in place of an atom in conductors for wiring", "The resistivity of foreign atoms on the Sc site of Al2Sc", "The resistivity of foreign atoms on the Al site of Al2Sc", "The resistivity of C paired with a vacancy or a displaced atom in conductors for wiring"], "structures, in r²SCAN": {"crystal": {"primitive vectors, Å": [[0.0, 3.7787, 3.7787], [3.7787, 0.0, 3.7787], [3.7787, 3.7787, 0.0]], "atoms, Å": ["Sc 3.7787 3.7787 3.7787", "Sc 5.668 5.668 5.668", "Al 0.9447 0.9447 0.9447", "Al 0.9447 2.834 2.834", "Al 2.834 0.9447 2.834", "Al 2.834 2.834 0.9447"], "supercell, in primitive vectors": [[-2, 2, -2], [2, -2, -2], [-2, -2, 2]]}, "C between the sites": {"place in the crystal, Å": [3.779, 3.779, 2.035], "nearest atoms, from there": ["C 0 0 0", "Al 1.047 1.047 -1.293", "Al -1.047 -1.047 -1.293", "Sc 0 0 2.047", "Sc 1.674 -1.674 -0.116", "Sc -1.674 1.674 -0.116", "Al 1.004 2.873 0.823", "Al 2.873 1.004 0.823", "Al -2.873 -1.004 0.823", "Al -1.004 -2.873 0.823", "Al -0.945 0.945 -3.071", "Al 0.945 -0.945 -3.071", "Al -2.838 0.93 2.718", "Al -0.93 2.838 2.718", "Al 0.93 -2.838 2.718", "Al 2.838 -0.93 2.718", "Al 2.872 2.872 -1.068", "Al -2.872 -2.872 -1.068", "Sc 0.006 3.783 -2.043", "Sc -0.006 -3.783 -2.043", "Sc -3.783 -0.006 -2.043", "Sc 3.783 0.006 -2.043", "Sc -1.921 -1.921 3.655", "Sc 1.921 1.921 3.655", "Sc -1.899 -1.899 -3.962", "Sc 1.899 1.899 -3.962"]}, "C beside a vacancy on the Sc site": {"place in the crystal, Å": [3.779, 3.779, 3.779], "nearest atoms, from there": ["C -0.946 -0.946 -0.946", "Sc 1.318 -1.449 -1.449", "Sc -1.449 1.318 -1.449", "Sc -1.449 -1.449 1.318", "Sc 1.816 1.816 1.816", "Al -0.946 1.015 2.898", "Al -0.946 2.898 1.015", "Al 1.015 -0.946 2.898", "Al 2.898 -0.946 1.015", "Al 1.015 2.898 -0.946", "Al 2.898 1.015 -0.946", "Al -2.976 1.057 1.057", "Al 1.057 -2.976 1.057", "Al 1.057 1.057 -2.976", "Al -2.999 -1.061 -1.061", "Al -1.061 -2.999 -1.061", "Al -1.061 -1.061 -2.999", "Al -0.957 -4.683 0.956", "Al -0.957 0.956 -4.683", "Al -4.683 -0.957 0.956", "Al -4.683 0.956 -0.957", "Al 0.956 -0.957 -4.683", "Al 0.956 -4.683 -0.957", "Al -0.944 -0.944 4.704", "Al -0.944 4.704 -0.944", "Al 4.704 -0.944 -0.944"]}, "C bound to a vacancy on the Al site": {"place in the crystal, Å": [0.945, 0.945, 0.945], "nearest atoms, from there": ["C 0 0.895 -0.895", "Al -1.731 0.102 -1.777", "Al 1.731 1.777 -0.102", "Al 0.023 -1.829 -1.826", "Al -0.023 1.826 1.829", "Al -1.82 -1.836 0.06", "Al 1.82 -0.06 1.836", "Sc 2.841 -0.949 -0.954", "Sc -2.841 0.954 0.949", "Sc 0.941 0.972 -2.861", "Sc -0.941 2.861 -0.972", "Sc 0.965 -2.911 0.994", "Sc -0.965 -0.994 2.911", "Al -1.903 1.874 3.755", "Al 1.903 -3.755 -1.874", "Al 1.888 -1.869 -3.765", "Al -1.888 3.765 1.869", "Al -3.759 1.89 -1.886", "Al 3.759 1.886 -1.89", "Al -3.771 -1.89 1.907", "Al 3.771 -1.907 1.89", "Al 1.887 -1.906 3.784", "Al -1.887 -3.784 1.906", "Al 1.907 3.813 -1.905", "Al -1.907 1.905 -3.813"]}, "C in a hole 3.8 Å from a vacancy on the Sc site": {"place of the site that lost its atom, Å": [3.779, 3.779, 3.779], "nearest atoms, from there": ["Al -2.654 -0.488 -1.144", "Sc 1.808 -1.807 -1.821", "Al 0.918 -2.858 0.955", "Sc 1.827 1.827 1.814", "Al 0.955 -0.965 2.854", "Al -0.96 0.972 2.85", "Al 2.862 -0.966 0.957", "Sc -1.897 -1.871 1.725", "Al 2.873 0.97 -0.977", "Al -0.955 2.891 0.961", "Al -1.058 -2.873 -0.925", "Al 0.983 2.887 -0.977", "Al 0.98 0.991 -2.894", "Al -2.886 1.051 0.97", "Al -0.916 -0.974 -2.947", "Sc -1.796 1.975 -1.9", "C -3.111 -2.175 -0.398", "Al -4.582 -1.05 0.84", "Al -2.883 -2.809 -2.727", "Al -0.952 -0.946 4.698", "Al 0.941 0.944 4.707", "Al 0.92 -4.715 -0.948", "Al 4.721 0.94 0.937", "Al 0.952 4.725 0.942", "Al 4.725 -0.942 -0.949", "Al 2.832 -2.843 2.838", "Al -0.932 4.736 -0.951", "Sc -3.862 -4.024 0.098", "Sc -5.556 -1.912 -1.831"]}}, "run_times": ["r²SCAN relaxation of the perfect crystal in our DFT code (6 atoms): 9 s on 8 vCPUs (AMD EPYC).", "r²SCAN relaxations from several starts, without symmetry, in our DFT code, 4 runs (96 to 97 atoms): 823 to 6,420 s each on 16 vCPUs (Intel Xeon 6975P-C, Intel Xeon Platinum 8488C).", "r²SCAN relaxation in our DFT code, 7 runs (192 to 193 atoms): 237 to 976 s each on 16 vCPUs (AMD EPYC 9755, Intel Xeon, Intel Xeon 6975P-C).", "r²SCAN search for lower electronic states in our DFT code, 4 runs (96 to 97 atoms): 451 to 1,087 s each on 16 vCPUs (AMD EPYC, AMD EPYC 9755, Intel Xeon 6975P-C).", "PBEsol stresses of the perfect crystal, for its volume, in our DFT code (6 atoms): 17 s on 8 vCPUs (AMD EPYC).", "PBEsol search for lower electronic states in our DFT code, 4 runs (96 to 97 atoms): 204 to 408 s each on 16 vCPUs (AMD EPYC, Intel Xeon, Intel Xeon 6975P-C).", "RPBE stresses of the perfect crystal, for its volume, in our DFT code (6 atoms): 19 s on 8 vCPUs (AMD EPYC).", "RPBE search for lower electronic states in our DFT code, 4 runs (96 to 97 atoms): 195 to 1,227 s each on 16 vCPUs (AMD EPYC 9755, AMD EPYC 9R45, Intel Xeon).", "r²SCAN residual resistivity in our DFT code, 10 runs (96 to 193 atoms): 129 to 556 s each on 16 vCPUs (AMD EPYC, Intel Xeon, Intel Xeon 6975P-C).", "PBEsol residual resistivity in our DFT code, 4 runs (192 to 193 atoms): 310 to 616 s each on 16 vCPUs (Intel Xeon, Intel Xeon 6975P-C).", "RPBE residual resistivity in our DFT code, 4 runs (192 to 193 atoms): 272 to 573 s each on 16 vCPUs (AMD EPYC, AMD EPYC 9755, Intel Xeon).", "LAK stresses of the perfect crystal, for its volume, in our DFT code (6 atoms): 20 s on 8 vCPUs (AMD EPYC).", "LAK residual resistivity in our DFT code, 3 runs (192 to 193 atoms): 276 to 486 s each on 16 vCPUs (AMD EPYC, AMD EPYC 9755).", "r²SCAN single point on the perfect supercell in our DFT code, 2 runs (96 to 192 atoms): 17 to 24 s each on 16 vCPUs (AMD EPYC).", "PBEsol single point on the perfect supercell in our DFT code (192 atoms): 25 s on 16 vCPUs (Intel Xeon).", "RPBE single point on the perfect supercell in our DFT code (192 atoms): 22 s on 16 vCPUs (AMD EPYC).", "r²SCAN stresses of the perfect crystal, for its volume, in our DFT code (6 atoms): 17 s on 8 vCPUs (AMD EPYC).", "LAK residual resistivity in our DFT code, in which at least one calculation stopped for want of memory: 537 s on 16 vCPUs (Intel Xeon).", "LAK residual resistivity in our DFT code (192 atoms): 28 s on one H100."]}